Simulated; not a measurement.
{"formula": "C12H12Br2MnN4O2", "space_group": "C2/c", "property": "magnetocrystalline anisotropy and orbital moments", "method": {"name": "r²SCAN with spin–orbit coupling, in the projected form, by second variation", "program": "dft", "known_error": "On insulators with first-row d³ or high-spin d⁵ ions in our tests, it missed the measured anisotropy by up to 0.35 meV per magnetic atom. On eight of those in the DFT code, second variation missed by up to 0.13 meV, which was half of that crystal's measured value, and gave the wrong sign for one with a tiny anisotropy. r²SCAN has no unique form for spins that can tilt. On 60 random magnets with small cells, in the DFT code but with older PAW data and coarser k-meshes, the spin–orbit part in its multicollinear form, which we trust less, differed from the projected form's by a median of 21%, and had the other sign for 6. In the projected form, second variation came within 10% of self-consistent runs for 56 of the 58 of those that had both."}, "notes": ["In the calculated order, spins are opposed in all of the Mn–Mn pairs at 7.43 Å and in none at 7.67 Å. The real crystal's pattern can be another.", "The anisotropy is for 0 K, and includes the dipolar energy. We haven't tested the orbital moments against measurements.", "The remaining notes are on the crystal's structure and ground state.", "Without a U, the gap in r²SCAN+rVV10 of a compound with moments on an open d shell can be several times too narrow.", "r²SCAN+rVV10 can choose the wrong magnetic order, or give one to a crystal that really has none."], "structure": {"cell": {"a": 7.674, "b": 12.717, "c": 15.042, "beta": 100.27}, "sites": [["Mn", "4e", 0, 0.1342, 0.25], ["C", "8f", 0.0594, 0.3001, 0.4041], ["C", "8f", 0.1062, 0.1315, 0.6001], ["C", "8f", 0.1158, 0.2583, 0.0942], ["C", "8f", 0.1339, 0.3748, 0.4669], ["C", "8f", 0.191, 0.2061, 0.6603], ["C", "8f", 0.1954, 0.0908, 0.5354], ["O", "8f", 0.1676, 0.3576, 0.8622], ["N", "8f", 0.1458, 0.2599, 0.3413], ["N", "8f", 0.1664, 0.1782, 0.1438], ["H", "8f", 0.0252, 0.1053, 0.8933], ["H", "8f", 0.0612, 0.4034, 0.5175], ["H", "8f", 0.1249, 0.2402, 0.7114], ["H", "8f", 0.1344, 0.0338, 0.4859], ["H", "8f", 0.1498, 0.4158, 0.8182], ["H", "8f", 0.198, 0.2942, 0.0508], ["Br", "8f", 0.2392, 0.4955, 0.693]], "relaxed_in": "r²SCAN+rVV10", "starting_structure": "a measured one from the Crystallography Open Database"}, "values": {"anisotropy_constant_MJ_per_m3": 0.08, "anisotropy_energy_meV_per_magnetic_atom": 0.18, "easy_axis": "[−0.77 −0.03 1]", "hard_axis": "[1 0.02 0.27]", "direction_is_clear_of_the_known_error": false, "orbital_moments_μB": {"spins along [−0.77 −0.03 1]": {"Mn": 0.01}, "spins along [−0.05 1 0]": {"Mn": 0.005}}}, "ground_state": {"method": "r²SCAN+rVV10", "program": "dft", "energy_above_hull_meV_per_atom": 320, "magnetic_order": "antiferromagnetic"}, "notes_on_the_results": {"notes": ["Spin–orbit coupling is added to the collinear state by second variation. In r²SCAN the spin moments within atomic spheres are Mn ±4.23 μB. Without spin–orbit coupling, and on a rough k-mesh, the gap is about 1.4 eV.", "The easiest direction comes out as [−0.77 −0.03 1]. Spins along [−0.05 1 0] cost 0.180 meV per magnetic atom more, and along [1 0.02 0.27], the hardest, 0.261. The barrier between the first two is K = 0.080 MJ/m³. In our tests on insulators semilocal functionals have missed by as much as this K, so which direction is easiest is in some doubt. The order has less symmetry than the crystal, and these directions are for one of its domains.", "In meV per magnetic atom, the energy along [−0.05 1 0] less that along [−0.77 −0.03 1] is made of +0.164 from spin–orbit coupling in second variation and +0.016 from the dipolar fields between the atoms (without a sample's shape). Half the change in each element's spin–orbit energy is Mn +0.086, C +0.000, O +0.001, N +0.000, H +0.000, Br +0.076. That splits what two elements cause together equally between them, and would add up to the first part if second order were exact.", "Orbital moments are means over a site's atoms, projected on orthogonalised (Löwdin) atomic orbitals, in second variation, and positive where parallel to the atom's spin.", "The dipolar part is summed over the spin density of the run without spin–orbit coupling. It leaves out each atom's field on itself, taking an atom to be all the points that lie nearest to it. With touching spheres as the atoms, it would be +0.014 meV per magnetic atom, in place of +0.016.", "In its projected form, r²SCAN sees the spin density only along the direction that is being tested, so a tilt of the spins away from that direction has no exchange field.", "The finest k-mesh has 72 points, with a smearing of 0.05 eV. The directions are compared by their free energies at that smearing. The PAW data and the cutoff, of 594 eV, are the defaults of the DFT code.", "The remaining notes are on the crystal's structure and ground state.", "Its volume ends 5% smaller than in the measured structure from which it began. The calculation leaves out thermal and zero-point expansion.", "The spins lie 7.4 Å or more apart and hardly couple, so they would be paramagnetic at all but the lowest temperatures."]}, "run_times": {"this_property": ["r²SCAN single point (132 atoms, 9 k-points, spin-polarised): 3.0 min on 16 vCPUs (Intel Xeon).", "NumPy and SciPy, dipolar sum over the spin density: 6.7 min on 16 vCPUs (Intel Xeon).", "r²SCAN single point with force-theorem magnetic anisotropy, continued from the converged state, 2 runs (132 atoms, 9 k-points, spin-polarised): 3.2 min and 26 min (72-point k-mesh for the non-self-consistent bands) on 16 vCPUs (Intel Xeon).", "Together these used 10 vCPU-hours."]}}